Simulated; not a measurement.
{"formula": "Ag2ZnSiSe4", "space_group": "I-4", "property": "orbital make-up of the electronic states", "method": {"name": "r²SCAN, with Löwdin's projections of the states", "program": "our DFT code", "known_error": "In our tests on 61 crystals, our DFT code and VASP agreed within 0.05 eV on a centre and 1 point on a share nine times in ten, but another choice of orbitals often changes a share by 10 to 60% of itself, and typically moves a centre by 0.1 eV, or by 0.3 for an early metal's d and 0.7 for a metal's p."}, "notes": ["Our DFT code projects the states on free atoms' orbitals, made orthogonal by Löwdin's method, and our own script averages over energy, so counts and shares are approximate.", "A shell's centre is the mean energy of the middle 80% of its filled states, over all its element's atoms, and its marks are the means around their 10% and 90% points. Its count includes its share of the bonds, so a formally empty shell has one too.", "In our tests against measurement (in arXiv:1505.05245 and arXiv:2007.11150), r²SCAN put the d states of Zn and Cd 1.6 to 3.2 eV too high.", "Energies are from the valence-band top, and states are counted down to −12 eV, or −17 for Zn 3d, Si 3p and Se 4p. A shell may have gaps between its marks, so its centre is a mean and needn't be a level. Weight in a distant band can pull a mark far out, and the centre too.", "The shares of the highest filled and the lowest empty state are means over any states that are degenerate with them. Those within 0.3 eV can differ, since a flatter band nearby can outweigh that state.", "These states are calculated without spin–orbit coupling, which would split Se 4p.", "The remaining notes are on the crystal's structure and ground state.", "r²SCAN puts Cu's and Ag's filled d levels too high, so such a compound's gap is typically 0.6 to 1.1 eV too narrow, and can close."], "caution": "Some of these results are doubtful; see the notes after them.", "values": {"filled_shells": {"Ag 4d": {"electrons_per_atom": 9.9, "centre_eV": -3.06, "lower_mark_eV": -4.1, "upper_mark_eV": -1.3}, "Zn 3d": {"electrons_per_atom": 10.0, "centre_eV": -6.72, "lower_mark_eV": -6.9, "upper_mark_eV": -6.3}, "Si 3p": {"electrons_per_atom": 2.2, "centre_eV": null, "lower_mark_eV": null, "upper_mark_eV": -2.2}, "Se 4p": {"electrons_per_atom": 4.8, "centre_eV": -2.83, "lower_mark_eV": -5.7, "upper_mark_eV": -0.5}}, "shares_within_0.3_eV_of_the_valence_band_top_percent": {"Se 4p": 72, "Ag 4d": 23, "Zn 3d": 1, "Si 3p": 1, "the rest": 4}, "shares_within_0.3_eV_of_the_conduction_band_bottom_percent": {"Se 4p": 13, "Ag 4d": 1, "the rest": 86}, "shares_of_the_highest_filled_state_percent": {"Se 4p": 73, "Ag 4d": 21, "Si 3p": 1, "Zn 3d": 1, "the rest": 3}, "shares_of_the_lowest_empty_state_percent": {"Se 4p": 6, "Ag 4d": 1, "the rest": 94}}, "structure": {"cell": {"a": 5.981, "c": 10.79}, "sites": [["Ag", "2a", 0, 0, 0], ["Ag", "2c", 0, 0.5, 0.25], ["Zn", "2b", 0, 0, 0.5], ["Si", "2d", 0, 0.5, 0.75], ["Se", "8g", 0.2096, 0.2645, 0.6295]], "relaxed_in": "r²SCAN", "starting_structure": "a calculated one, made by putting other elements into a structure from the Materials Project or the Crystallography Open Database and relaxing it with the learned potential PET-OMat"}, "ground_state": {"method": "r²SCAN", "program": "our DFT code", "energy_above_hull_meV_per_atom": 6, "magnetic_order": "none"}, "notes_on_the_results": {"notes": ["Part of Si 3p lies far down, among the s bands, which pull its lower mark down to −13.2 eV, and can pull its centre too, which comes out at −6.27 eV, so neither is given as a value.", "The rest of the states lies in shells that aren't named, such as most elements' outer s, or in no orbital, as between the atoms. At the conduction-band bottom it is so large that the named shells are a poor description. Most metals' empty p shells aren't projected on, so their neighbours' counts and shares take in part of that weight."]}, "run_times": {"this_property": ["Our DFT code, r²SCAN single point with density of states (8 atoms, 5×5×5 k-mesh, 11×11×11 k-mesh for the density of states): 24 s on 16 vCPUs (AMD EPYC)."]}}